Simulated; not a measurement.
{"material": "amorphous SiO₂/largely crystalline HfO₂ with an oxide layer of 75% Lu and 25% Nb", "family": "dipole layers between amorphous silica and largely crystalline hafnia", "design": {"dopant": "Lu", "codopant": "Nb", "share": 25}, "added_cations_1e14_per_cm2": {"Lu": 5.44, "Nb": 1.81}, "method": "Learned potentials made this structure. NEP89 quenched the two films, and PET-MAD relaxed them, and then, with every mass set to 25 u, melted the middle of the stack at 5000 K, held it at 3200 K for 4.5 ps, cooled it to 1400 K in 9 ps and then to 100 K, and relaxed it. r²SCAN at 500 eV (PAW, Γ point, dipole correction) then relaxed it for up to 12 steps, towards 0.12 eV/Å. Atoms tagged 0 stayed where the potentials put them, and those tagged 2 moved as one body. The undoped stacks' and crystalline oxides' values were calculated beforehand in the DFT code, with the same PAW files. A threshold shift is the vacuum step of a blank, which is the same stack with a layer of HfO₂, less this stack's.", "check_against_measurements": "This method missed its check: for six elements, differences between mean shifts were 0.32 V off, where 0.25 was allowed and predicting no change gives 0.44. That supports a large change's direction, and not its size. The other quantities are unchecked. No measured shift was compared for Lu. No measured shift was compared for Nb.", "limits": "There is no silicon channel, gate metal or fixed charge, and the layer was put at the interface by hand. The potentials have no explicit long-range electrostatics. PET-MAD's energies favour large dipoles more than r²SCAN's do, so it probably exaggerates differences between layers. The slab's free faces can set its gap. The melt's height is fixed by an assumed volume for each oxide, which the added thickness mostly repeats.", "note": "This is one small glass. Its step scatters from glass to glass by 0.6 to 1.2 V, depending on the layer, so only the mean of many is a prediction. A state's shares are as the DFT code divides it among the atoms, and another division would give other shares.", "zero_of_the_shifts": "The blank only adds HfO₂ to HfO₂, which should shift nothing, yet its vacuum step lies 0.26 ± 0.05 V from that of the stack with no layer, for an unknown cause. So the zero of these shifts is unsure by about that much, and those from the blank were mostly more negative than the measured ones. This layer's mean shift is negative from the blank and positive from the stack with no layer, so the calculation doesn't show which way it moves a threshold.", "threshold_shift_of_all_cells_V": {"mean": -0.088, "standard_error": 0.078, "cells": 126, "mean_from_the_stack_with_no_layer": 0.186}, "r2SCAN": {"vacuum_step_hafnia_less_silica_eV": -3.182, "slab_gap_eV": 2.258, "highest_filled_state_shares": {"Si": 0.03, "O": 0.88, "Hf": 0.0, "Lu": 0.09, "Nb": 0.0}, "lowest_empty_state_shares": {"Si": 0.0, "O": 0.31, "Hf": 0.07, "Lu": 0.0, "Nb": 0.61}, "threshold_shift_V": 1.09, "largest_force_left_eV_per_angstrom": 0.07, "dopants": {"Lu": {"effective_coordination_number": 4.81, "oxygen_bond_angstrom": 2.169, "share_of_its_oxygens_on_Si": 0.58, "share_of_its_oxygens_on_Hf": 0.42}, "Nb": {"effective_coordination_number": 4.62, "oxygen_bond_angstrom": 1.927, "share_of_its_oxygens_on_Si": 0.09, "share_of_its_oxygens_on_Hf": 0.82}}, "Si_O_Si_bridges": 41, "oxygens_on_one_Si": 14, "O_O_bonds": 0}, "structure_from_the_learned_potentials": {"cell_angstrom": [10.5, 10.5, 29.0], "elements": "Si O Si Si Si O O O O Si O O Si O O O O O Si O O Si O O Si Si O Si O Si O O O O Si O O Si O Si O O O Si Si O Si Si Si O Si O O O Si O O O O O O O O Si O O O O O Si O O O Hf Hf Hf Hf Hf Hf O Hf O Hf O O O O O Hf Hf O O O O Hf O O O Hf O O O O O Hf O O O O Hf Hf Hf Hf O O O O O O O O Hf O Hf O O O Hf O O O O Hf O O O O Hf O Hf O O Hf O O Lu O O O Nb O Lu O O Nb O Lu O Lu O O O O Lu O Lu", "tags": "1111011000111011111000110010011000100100011110010011110001100100001101111212212111112121222112222111121212112122121122111121122111221122222212221111111111111111111111", "positions_angstrom": [[8.94, 8.221, 14.334], [9.844, 9.678, 11.569], [6.232, 7.798, 13.023], [2.25, 7.228, 9.547], [8.864, 7.868, 6.382], [1.738, 0.885, 11.587], [1.426, 5.844, 9.948], [5.533, 2.681, 6.72], [7.373, 4.471, 6.08], [2.384, 2.802, 8.935], [10.471, 5.742, 12.196], [9.451, 4.52, 10.267], [5.826, 5.35, 11.607], [10.433, 10.126, 8.611], [4.414, 10.278, 10.872], [8.699, 0.913, 9.872], [7.826, 8.188, 13.145], [3.462, 1.86, 9.672], [8.262, 7.498, 9.438], [9.747, 3.645, 5.431], [7.304, 3.575, 8.524], [9.928, 2.061, 5.811], [5.683, 6.973, 11.733], [2.331, 3.458, 12.039], [4.35, 5.27, 8.84], [6.373, 3.944, 7.23], [9.73, 7.158, 10.027], [0.784, 9.171, 7.599], [3.167, 4.187, 8.721], [3.326, 4.06, 13.099], [10.295, 2.553, 12.175], [6.188, 0.344, 5.701], [8.029, 0.079, 7.546], [1.421, 7.861, 8.284], [1.188, 2.357, 11.455], [2.064, 2.247, 7.472], [4.922, 0.519, 8.054], [6.548, 1.536, 11.981], [10.311, 8.581, 6.462], [8.949, 4.845, 6.213], [3.718, 6.763, 8.919], [5.347, 9.128, 13.083], [0.002, 8.199, 13.854], [8.398, 4.69, 9.029], [4.745, 0.923, 9.702], [1.906, 10.106, 6.915], [2.13, 1.106, 6.339], [8.499, 10.12, 10.908], [5.07, 1.144, 6.554], [5.334, 5.141, 7.571], [4.424, 10.323, 12.535], [2.217, 8.167, 10.846], [5.982, 1.751, 10.44], [7.531, 6.028, 9.427], [7.746, 10.481, 5.941], [3.649, 1.097, 5.755], [9.071, 6.394, 5.707], [5.155, 4.923, 10.205], [7.311, 5.012, 11.998], [9.815, 1.931, 7.44], [0.899, 1.515, 5.34], [7.261, 2.624, 12.937], [9.45, 4.824, 7.77], [9.256, 0.728, 8.379], [8.181, 7.773, 7.867], [7.981, 8.925, 5.501], [4.866, 4.435, 12.691], [7.432, 0.201, 11.967], [8.751, 1.072, 5.224], [10.458, 5.826, 10.598], [7.742, 8.833, 10.173], [1.092, 2.83, 9.874], [8.642, 3.546, 19.909], [6.886, 8.902, 23.347], [3.1, 4.784, 15.98], [8.636, 6.318, 22.248], [5.133, 1.067, 22.246], [3.241, 4.742, 19.714], [5.133, 6.316, 22.249], [5.2, 1.243, 12.917], [7.058, 4.871, 19.656], [8.603, 8.779, 19.522], [8.537, 2.018, 18.551], [0.139, 8.873, 17.464], [1.632, 10.197, 23.717], [6.687, 3.13, 18.473], [10.388, 4.91, 21.769], [1.606, 6.092, 19.911], [10.385, 8.905, 23.348], [1.633, 6.317, 22.253], [10.381, 10.159, 21.764], [1.777, 0.785, 20.094], [3.53, 5.698, 17.926], [3.382, 10.154, 21.762], [10.384, 3.653, 23.35], [6.885, 2.18, 21.958], [1.632, 2.503, 23.773], [6.991, 0.548, 18.146], [6.762, 6.134, 15.874], [3.229, 0.629, 17.902], [1.488, 8.718, 19.741], [8.635, 7.754, 23.775], [8.617, 6.932, 15.32], [5.133, 10.195, 23.719], [6.964, 9.828, 19.721], [10.385, 7.435, 21.958], [2.23, 3.084, 16.682], [5.057, 4.83, 15.821], [8.632, 10.196, 23.722], [3.257, 9.853, 19.55], [8.635, 1.067, 22.248], [3.384, 8.903, 23.346], [10.312, 9.755, 19.671], [1.634, 7.757, 23.776], [5.063, 0.661, 19.997], [5.597, 7.776, 16.728], [6.886, 10.153, 21.762], [3.383, 7.429, 21.961], [5.096, 5.809, 20.064], [10.428, 0.748, 18.299], [5.944, 6.825, 14.263], [5.21, 1.736, 18.132], [10.384, 2.187, 21.955], [1.704, 2.154, 18.471], [1.555, 3.562, 19.889], [6.885, 7.43, 21.959], [8.631, 4.945, 23.72], [1.313, 7.277, 17.963], [8.617, 0.786, 20.162], [8.643, 6.016, 20.15], [5.134, 2.503, 23.772], [3.38, 4.902, 21.766], [10.317, 4.758, 19.621], [9.008, 1.71, 16.478], [6.882, 4.904, 21.764], [3.383, 2.18, 21.959], [5.132, 4.944, 23.722], [3.383, 3.652, 23.35], [8.636, 2.504, 23.775], [1.631, 1.069, 22.244], [5.313, 8.596, 19.537], [5.134, 7.754, 23.773], [6.884, 3.651, 23.348], [1.634, 4.946, 23.729], [6.66, 5.978, 18.015], [0.798, 6.24, 14.087], [8.841, 9.595, 15.252], [3.245, 8.242, 18.123], [10.325, 4.46, 14.522], [10.016, 0.046, 16.38], [10.312, 3.207, 18.136], [5.897, 3.143, 14.625], [10.335, 5.803, 17.882], [1.783, 6.406, 16.144], [4.918, 7.189, 18.265], [7.596, 4.282, 15.538], [3.122, 1.168, 15.321], [2.729, 5.332, 13.945], [9.569, 4.215, 16.338], [1.036, 0.527, 15.578], [3.57, 3.055, 14.385], [3.825, 3.037, 18.884], [5.101, 1.724, 16.126], [9.035, 4.037, 12.719], [3.13, 10.318, 13.535], [1.26, 9.5, 12.146]]}, "structure_after_r2SCAN": {"cell_angstrom": [10.5, 10.5, 29.0], "elements": "Si O Si Si Si O O O O Si O O Si O O O O O Si O O Si O O Si Si O Si O Si O O O O Si O O Si O Si O O O Si Si O Si Si Si O Si O O O Si O O O O O O O O Si O O O O O Si O O O Hf Hf Hf Hf Hf Hf O Hf O Hf O O O O O Hf Hf O O O O Hf O O O Hf O O O O O Hf O O O O Hf Hf Hf Hf O O O O O O O O Hf O Hf O O O Hf O O O O Hf O O O O Hf O Hf O O Hf O O Lu O O O Nb O Lu O O Nb O Lu O Lu O O O O Lu O Lu", "tags": "1111011000111011111000110010011000100100011110010011110001100100001101111212212111112121222112222111121212112122121122111121122111221122222212221111111111111111111111", "positions_angstrom": [[8.767, 7.958, 14.271], [9.779, 9.609, 11.61], [6.102, 7.66, 12.967], [2.238, 7.198, 9.526], [8.864, 7.868, 6.382], [1.696, 0.795, 11.516], [1.411, 5.81, 9.909], [5.533, 2.681, 6.72], [7.373, 4.471, 6.08], [2.384, 2.802, 8.935], [10.453, 5.668, 12.153], [9.425, 4.486, 10.255], [5.746, 5.234, 11.593], [10.433, 10.126, 8.611], [4.393, 10.226, 10.817], [8.692, 0.88, 9.884], [7.718, 7.942, 13.036], [3.453, 1.858, 9.689], [8.246, 7.476, 9.426], [9.747, 3.645, 5.431], [7.304, 3.575, 8.524], [9.928, 2.061, 5.811], [5.497, 6.841, 11.711], [2.256, 3.375, 11.937], [4.35, 5.27, 8.84], [6.373, 3.944, 7.23], [9.715, 7.131, 10.021], [0.784, 9.171, 7.599], [3.167, 4.187, 8.721], [3.242, 3.932, 13.016], [10.241, 2.43, 12.124], [6.188, 0.344, 5.701], [8.029, 0.079, 7.546], [1.421, 7.861, 8.284], [1.122, 2.259, 11.373], [2.064, 2.247, 7.472], [4.922, 0.519, 8.054], [6.517, 1.445, 11.933], [10.311, 8.581, 6.462], [8.949, 4.845, 6.213], [3.718, 6.763, 8.919], [5.31, 9.044, 13.03], [-0.146, 8.03, 13.898], [8.386, 4.688, 9.008], [4.718, 0.899, 9.672], [1.906, 10.106, 6.915], [2.13, 1.106, 6.339], [8.47, 10.072, 10.89], [5.07, 1.144, 6.554], [5.334, 5.141, 7.571], [4.388, 10.225, 12.465], [2.207, 8.1, 10.855], [5.968, 1.7, 10.413], [7.514, 6.012, 9.428], [7.746, 10.481, 5.941], [3.649, 1.097, 5.755], [9.071, 6.394, 5.707], [5.142, 4.817, 10.174], [7.235, 4.974, 12.015], [9.815, 1.931, 7.44], [0.899, 1.515, 5.34], [7.214, 2.537, 12.888], [9.45, 4.824, 7.77], [9.256, 0.728, 8.379], [8.181, 7.773, 7.867], [7.981, 8.925, 5.501], [4.801, 4.264, 12.654], [7.385, 0.11, 11.961], [8.751, 1.072, 5.224], [10.446, 5.791, 10.557], [7.705, 8.798, 10.162], [1.044, 2.77, 9.815], [8.393, 3.161, 19.73], [6.608, 8.461, 23.196], [2.936, 4.498, 15.872], [8.358, 5.877, 22.097], [4.856, 0.625, 22.095], [2.984, 4.35, 19.567], [4.856, 5.875, 22.098], [5.159, 1.148, 12.88], [6.786, 4.474, 19.509], [8.342, 8.404, 19.365], [8.265, 1.662, 18.368], [-0.095, 8.581, 17.353], [1.355, 9.756, 23.566], [6.396, 2.756, 18.358], [10.111, 4.468, 21.618], [1.353, 5.698, 19.791], [10.107, 8.464, 23.197], [1.356, 5.875, 22.102], [10.104, 9.718, 21.613], [1.49, 0.393, 19.939], [3.367, 5.302, 17.815], [3.105, 9.713, 21.611], [10.107, 3.212, 23.199], [6.608, 1.738, 21.807], [1.354, 2.062, 23.622], [6.715, 0.183, 17.994], [6.563, 5.904, 15.775], [2.976, 0.258, 17.756], [1.2, 8.342, 19.629], [8.358, 7.313, 23.624], [8.446, 6.644, 15.23], [4.856, 9.754, 23.568], [6.707, 9.446, 19.555], [10.108, 6.994, 21.807], [2.044, 2.78, 16.583], [4.887, 4.602, 15.697], [8.355, 9.754, 23.572], [2.99, 9.476, 19.406], [8.358, 0.626, 22.097], [3.107, 8.461, 23.195], [10.04, 9.408, 19.486], [1.357, 7.315, 23.626], [4.792, 0.252, 19.864], [5.411, 7.516, 16.705], [6.609, 9.711, 21.611], [3.106, 6.988, 21.81], [4.837, 5.408, 19.954], [10.158, 0.432, 18.139], [5.768, 6.733, 14.236], [4.943, 1.356, 17.996], [10.106, 1.746, 21.804], [1.442, 1.795, 18.314], [1.284, 3.18, 19.736], [6.608, 6.988, 21.808], [8.354, 4.504, 23.569], [1.038, 6.972, 17.879], [8.346, 0.408, 19.998], [8.37, 5.611, 20.016], [4.857, 2.062, 23.621], [3.103, 4.461, 21.615], [10.058, 4.382, 19.468], [8.75, 1.362, 16.32], [6.604, 4.462, 21.613], [3.106, 1.739, 21.808], [4.855, 4.503, 23.571], [3.106, 3.21, 23.199], [8.358, 2.062, 23.624], [1.354, 0.627, 22.093], [5.066, 8.192, 19.478], [4.857, 7.313, 23.622], [6.607, 3.21, 23.197], [1.357, 4.505, 23.578], [6.416, 5.638, 17.917], [0.726, 6.098, 14.044], [8.524, 9.295, 15.21], [2.995, 7.852, 18.057], [10.247, 4.3, 14.439], [9.791, -0.247, 16.207], [10.063, 2.887, 17.955], [5.759, 2.891, 14.525], [10.072, 5.517, 17.789], [1.614, 6.108, 16.114], [4.695, 6.818, 18.177], [7.416, 4.046, 15.474], [2.898, 0.977, 15.201], [2.665, 5.199, 13.879], [9.384, 4.035, 16.201], [0.825, 0.234, 15.403], [3.398, 2.883, 14.287], [3.568, 2.626, 18.815], [4.866, 1.463, 16.015], [8.98, 3.946, 12.604], [3.076, 10.18, 13.446], [1.211, 9.418, 12.132]]}, "run_times": ["melt and quench of 2 cells with the learned potential PET-MAD, 64 runs (166 atoms): 3,004 to 6,030 s each on 4 vCPUs (AMD EPYC).", "r²SCAN relaxation, 127 runs (166 atoms): 113 to 1,209 s each on 16 vCPUs (AMD EPYC, Intel Xeon).", "HSE06 single point, 4 runs (166 atoms): 428 to 587 s each on 16 vCPUs (AMD EPYC)."]}